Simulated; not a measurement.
{"formula": "CsK2(CO3)2", "space_group": "C2/m", "property": "magnetic ground state among collinear orders", "method": {"name": "r²SCAN", "program": "dft", "known_error": "On oxides and halides that come out as metals without a U in our tests, it told rightly whether a magnet has a net moment or is an antiferromagnet in 25 of 44, and gave moments to 32 of 38 that have no magnetic order. Its competing phases and elements may have used any of our builds. Put on one zero, their energies agreed within 0.13 meV per atom in nine of ten, but about one magnetic run in fifty ended in another state."}, "notes": ["The moments are spins alone, and a site's is that within a sphere whose radius is about 0.4 of its atom's shortest bond.", "A label such as O2 counts that element's sites, in the structure's order.", "r²SCAN can give a metal moments that are too large, or that the real one lacks, and can choose the wrong order."], "caution": "Some of these results are doubtful; see the notes after them.", "values": {"magnetic_order": "ferromagnetic", "kind_of_order_is_decided_in_this_method": false, "net_moment_μB_per_formula_unit": 1.0, "magnetisation_T": 0.058, "site_moments_μB": {"O2": 0.11, "O1": 0.1}, "spin_polarisation_at_fermi_level_percent": -100, "whole_band_gap_of_the_insulating_spin_eV": 4.84, "list_of_orders": [{"order": "parallel spins", "energy_meV_per_magnetic_atom": 0}, {"order": "no moments", "energy_meV_per_magnetic_atom": 27}]}, "structure": {"cell": {"a": 9.91, "b": 5.318, "c": 8.357, "beta": 113.1}, "sites": [["Cs", "2a", 0, 0, 0], ["K", "4i", 0.182, 0, 0.6204], ["C", "4i", 0.4713, 0, 0.2952], ["O", "4i", 0.3316, 0, 0.2204], ["O", "8j", 0.0425, 0.2922, 0.3319]], "relaxed_in": "r²SCAN", "starting_structure": "a calculated one from the Alexandria database"}, "ground_state": {"method": "r²SCAN", "program": "dft", "energy_above_hull_meV_per_atom": 39}, "notes_on_the_results": {"notes": ["By their coarse meshes of k-points, the list's energies can be several meV off.", "The polarisation is averaged over about 0.1 eV, and is negative since it favours the minority spin.", "The crystal's relaxation began in space group P-1 with 11 atoms in the primitive cell, and ended within 0.03 Å of the higher symmetry of space group C2/m.", "The magnetic order is undecided, since a rougher run with opposed spins, which are slight within the atomic spheres, ended near or below parallel spins and wasn't followed up. The values are for the lowest of the other states.", "No state is clearly lower than this one, of those found from eight collinear starts. The list's distances and energies, per O, are from rougher runs with fewer k-points, on the structure relaxed from parallel spins. With the two compared states relaxed and with the full k-points, the best other state lies 13.6 meV per O higher. One rougher run, whose opposed spins are slight within the atomic spheres, ended 0.6 meV per O above parallel spins, and isn't counted among the other states. So parallel spins may lead by less or not at all.", "The ground state's Fermi level lies about 0.1 eV above a gap of about 0.5 eV, with 1 electron between them for every 11 atoms, and about 0.2 eV below a gap of about 4.0 eV, with 1 hole between them for every 11 atoms. It is a half-metal, with its gap in the majority spin. The crystal's carriers and moments are those of holes in its anions' p bands. A functional without exact exchange spreads such holes too far, and so can a hybrid on the same symmetric structure. A real crystal would probably trap them, on single anions or in bonds between two, and not be a magnetic metal."]}}